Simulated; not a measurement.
{"formula": "Na2Mg2Fe2(SO4)3(SeO4)3", "space_group": "R3", "property": "Bader charges", "method": {"name": "r²SCAN+U (U = 2.5 eV on Fe), with Bader's analysis of the density", "program": "our DFT code", "known_error": "In our tests on over 100 crystals, our DFT code's and VASP's mean charges of an element differed by 0.01 e in the median, and by about 0.3 e at most, in perchlorates, where our DFT code's match a calculation with all the electrons."}, "notes": ["Sites are numbered by element in the order of the structure's list, and are given only where an element's atoms differ by 0.05 e or more.", "A Bader charge is not an oxidation state: in a salt it's usually smaller, and in an alloy it also counts how the atoms share the space.", "Our own script averages the atoms' charges, and gives any maximum of the density on a bond between two like atoms of a non-metal or metalloid to those atoms.", "The remaining notes are on the crystal's structure and ground state.", "In our tests on oxides, the gap in r²SCAN with a U missed measured ones by 0.5 eV on average, and was about as often too wide as too narrow.", "r²SCAN+U can choose the wrong magnetic order, or give one to a crystal that really has none."], "structure": {"cell": {"a": 8.654, "c": 22.339}, "sites": [["Na", "3a", 0, 0, 0.0007], ["Na", "3a", 0, 0, 0.4967], ["Mg", "3a", 0, 0, 0.1482], ["Mg", "3a", 0, 0, 0.8573], ["Fe", "3a", 0, 0, 0.3489], ["Fe", "3a", 0, 0, 0.6412], ["Se", "9b", 0.0424, 0.667, 0.4154], ["S", "9b", 0.0027, 0.2944, 0.2491], ["O", "9b", -0.0007, 0.8062, 0.6856], ["O", "9b", 0.0102, 0.2022, 0.3042], ["O", "9b", 0.0212, 0.2088, 0.1957], ["O", "9b", 0.0374, 0.2043, 0.9168], ["O", "9b", 0.1549, 0.4817, 0.2496], ["O", "9b", 0.1733, 0.6924, 0.0767], ["O", "9b", 0.1725, 0.7262, 0.4734], ["O", "9b", 0.1981, 0.7326, 0.7526]], "relaxed_in": "r²SCAN+U (U = 2.5 eV on Fe)", "starting_structure": "a calculated one from the Materials Project"}, "values": {"mean_charges_e": {"Na": 0.92, "Mg": 1.8, "Fe": 2.08, "Se": 3.06, "S": 4.14, "O": -1.3}, "charges_of_unlike_sites_e": {"O1": -1.15, "O2": -1.41, "O3": -1.47, "O4": -1.46, "O5": -1.41, "O6": -1.15, "O7": -1.17, "O8": -1.17}, "mean_basin_volumes_Å3": {"Na": 9.6, "Mg": 4.7, "Fe": 7.5, "Se": 8.3, "S": 3.4, "O": 16.5}}, "ground_state": {"method": "r²SCAN+U", "program": "our DFT code", "energy_above_hull_meV_per_atom": 5, "magnetic_order": "ferrimagnetic"}, "notes_on_the_results": {"notes": ["The remaining notes are on the crystal's structure and ground state.", "Its opposed Fe moments are equal, as in an antiferromagnet, and it counts as ferrimagnetic only because no symmetry relates their sites."]}, "run_times": {"this_property": ["Our DFT code, r²SCAN+U single point with Bader charges (36 atoms, 98 k-points, spin-polarised): 2.2 min on 16 vCPUs (Intel Xeon)."]}}